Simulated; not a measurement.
{"formula": "BaCa3Si10O6N12", "space_group": "P1", "property": "relaxed structure and formation energy", "method": {"name": "r²SCAN", "program": "dft", "known_error": "On compounds other than oxides and halides in our tests, it missed measured formation enthalpies by 0.06 eV per atom and volumes by 1.6% on average. Its competing phases and elements may have used any of our builds. Put on one zero, their energies agreed within 0.13 meV per atom in nine of ten, but about one magnetic run in fifty ended in another state."}, "notes": ["The hull is built from a list of measured and predicted phases of these elements, in the same method. Most of those were relaxed by a learned potential and then loosely by DFT, which in a few left the potential's cell as it was.", "A label such as Ca1 counts that element's sites, in the structure's order.", "Our list of phases has no other structure of this formula, so none was compared.", "The relaxed crystal is itself among the listed phases, one from the Materials Project.", "The gap in r²SCAN is typically 20 to 30% too narrow, by our tests."], "structure": {"cell": {"a": 4.841, "b": 7.093, "c": 12.474, "alpha": 73.11, "beta": 84.8, "gamma": 70.55}, "sites": [["Ba", "1a", 0.0068, 0.0006, 0.0006], ["Ca", "1a", 0.242, 0.5839, 0.5282], ["Ca", "1a", 0.5961, 0.9045, 0.5269], ["Ca", "1a", 0.9112, 0.2688, 0.4844], ["Si", "1a", 0.092, 0.6381, 0.2512], ["Si", "1a", 0.0998, 0.9005, 0.7291], ["Si", "1a", 0.2813, 0.316, 0.1203], ["Si", "1a", 0.2917, 0.4474, 0.8629], ["Si", "1a", 0.4733, 0.8647, 0.2696], ["Si", "1a", 0.4804, 0.151, 0.7097], ["Si", "1a", 0.6568, 0.5675, 0.1193], ["Si", "1a", 0.6676, 0.6975, 0.8622], ["Si", "1a", 0.8533, 0.1107, 0.2515], ["Si", "1a", 0.8602, 0.3809, 0.7306], ["O", "1a", 0.091, 0.8928, 0.5996], ["O", "1a", 0.0913, 0.5083, 0.3804], ["O", "1a", 0.4345, 0.7938, 0.4035], ["O", "1a", 0.4343, 0.2217, 0.5737], ["O", "1a", 0.775, 0.1112, 0.3797], ["O", "1a", 0.7777, 0.5247, 0.6017], ["N", "1a", 0.0171, 0.532, 0.1528], ["N", "1a", 0.0267, 0.6979, 0.8271], ["N", "1a", 0.2104, 0.1022, 0.2149], ["N", "1a", 0.2241, 0.3403, 0.7592], ["N", "1a", 0.2614, 0.2997, 0.9897], ["N", "1a", 0.419, 0.6869, 0.2119], ["N", "1a", 0.4397, 0.9093, 0.7579], ["N", "1a", 0.5575, 0.7187, 0.9885], ["N", "1a", 0.6349, 0.481, 0.8286], ["N", "1a", 0.6251, 0.3173, 0.1519], ["N", "1a", 0.8176, 0.8844, 0.2308], ["N", "1a", 0.8315, 0.1348, 0.7405]], "relaxed_in": "r²SCAN", "before_relaxation": {"source": "a calculated one from the Materials Project", "space_group": "P1", "cell": {"a": 4.874, "b": 7.142, "c": 12.565, "alpha": 73.5, "beta": 84.76, "gamma": 70.58}, "sites": [["Ba", "1a", 0, 0, 0], ["Ca", "1a", 0.2545, 0.578, 0.5268], ["Ca", "1a", 0.6103, 0.902, 0.5257], ["Ca", "1a", 0.9315, 0.2614, 0.4847], ["Si", "1a", 0.0962, 0.6403, 0.2513], ["Si", "1a", 0.0969, 0.8976, 0.7293], ["Si", "1a", 0.2859, 0.3175, 0.1194], ["Si", "1a", 0.288, 0.4463, 0.8628], ["Si", "1a", 0.4763, 0.868, 0.2701], ["Si", "1a", 0.4769, 0.1482, 0.7104], ["Si", "1a", 0.661, 0.5696, 0.1192], ["Si", "1a", 0.6634, 0.6975, 0.8627], ["Si", "1a", 0.8574, 0.1144, 0.2507], ["Si", "1a", 0.8569, 0.3795, 0.73], ["O", "1a", 0.0896, 0.8869, 0.6], ["O", "1a", 0.0914, 0.5095, 0.3799], ["O", "1a", 0.4299, 0.801, 0.4039], ["O", "1a", 0.4311, 0.2158, 0.5742], ["O", "1a", 0.7738, 0.1182, 0.3786], ["O", "1a", 0.7777, 0.5197, 0.6005], ["N", "1a", 0.0224, 0.5357, 0.1511], ["N", "1a", 0.0231, 0.6963, 0.8276], ["N", "1a", 0.2152, 0.1055, 0.2147], ["N", "1a", 0.2202, 0.3392, 0.7592], ["N", "1a", 0.2628, 0.298, 0.9893], ["N", "1a", 0.4252, 0.6871, 0.2134], ["N", "1a", 0.4352, 0.9074, 0.7592], ["N", "1a", 0.5573, 0.7216, 0.9892], ["N", "1a", 0.6303, 0.4816, 0.8279], ["N", "1a", 0.6312, 0.319, 0.1501], ["N", "1a", 0.822, 0.8863, 0.2319], ["N", "1a", 0.8278, 0.1324, 0.7413]]}}, "values": {"formation_energy_eV_per_atom": -1.986, "energy_above_hull_meV_per_atom": 4, "cohesive_energy_eV_per_atom": 6.03, "band_gap_eV": 3.63, "gap_is_direct": false, "least_direct_gap_eV": 4.12, "density_g_per_cm3": 3.45, "volume_Å3_per_atom": 12.08, "magnetic_order": "none", "dimensions_of_bonding": 3, "is_polar": true, "nearest_neighbours_Å": {"Si–O": 1.61, "Si–N": 1.65, "Ca–O": 2.2, "Ba–N": 2.75}, "neighbours": {"Ba": "14 N at 2.75 to 3.61 Å and 2 Si at 3.38 and 3.40 Å [4 more Si at 3.61 to 3.65 Å]", "Ca1 and Ca2": "6 O at 2.20 to 2.69 Å and 1 N at 2.91 to 2.92 Å", "Ca3": "6 O (2 at 2.20 to 2.21 and 4 at 2.53 to 2.74 Å, the nearest two 111° apart) [distorted CaO₆ trigonal prism]", "Si1, Si2, Si5, Si6, Si9 and Si10": "1 O at 1.61 to 1.64 Å and 3 N at 1.71 to 1.77 Å [SiON₃ tetrahedron, angles 105 to 117°]", "Si3, Si4, Si7 and Si8": "4 N at 1.65 to 1.78 Å [SiN₄ tetrahedron, angles 102 to 116°]", "O1, O4 and O6": "1 Si at 1.64 Å and 4 Ca at 2.33 to 2.74 Å", "O2, O3 and O5": "1 Si at 1.61 Å and 2 Ca at 2.20 to 2.30 Å", "N1, N2, N3, N6, N9, N10 and N12": "3 Si at 1.71 to 1.77 Å and 1 Ba at 3.21 to 3.44 Å", "N4 and N7": "3 Si at 1.72 to 1.78 Å and 1 Ca at 2.91 to 2.92 Å", "N5 and N8": "2 Si at 1.65 to 1.68 Å (134 to 135° apart) and 2 Ba (1 at 2.75 to 2.77 and 1 at 3.45 to 3.52 Å)", "N11": "3 Si (1 at 1.73, 1 at 1.76 and 1 at 1.77 Å) and 1 Ba at 2.90 Å"}, "shortest_distances_of_other_pairs_Å": {"Si–Si": 2.88, "Ca–Si": 3.16, "Ca–Ca": 3.19}, "lowest_mixture_of_other_formulas": [{"formula": "CaSi2O2N2", "space_group": "P2_1", "share_of_atoms": 0.475, "formation_energy_eV_per_atom": -2.318, "structure_is_from": "the Materials Project"}, {"formula": "BaSi6ON8", "space_group": "Imm2", "share_of_atoms": 0.304, "formation_energy_eV_per_atom": -1.545, "structure_is_from": "the Materials Project"}, {"formula": "Ca2Si5N8", "space_group": "Cc", "share_of_atoms": 0.163, "formation_energy_eV_per_atom": -1.41, "structure_is_from": "the Materials Project"}, {"formula": "Ba3CaSi2O8", "space_group": "P-3m1", "share_of_atoms": 0.057, "formation_energy_eV_per_atom": -3.288, "structure_is_from": "Alexandria"}], "energy_above_that_mixture_meV_per_atom": 4}, "notes_on_the_results": {"notes": ["DFT reaches this structure both by itself and after a learned potential has taken the relaxation's first steps. No distortion of lower symmetry was looked for, except any that an order of spins or orbitals brings, so the crystal may be unstable against one.", "Through its 14 N, Ba shares faces with 4 Si, edges with 2 Ba and 10 Si, and corners with 2 Ca and 6 Si. Through their 6 O and 1 N, Ca1 and Ca2 each share faces with 2 Ca, edges with 2 Ca and 2 Si, and corners with 1 Ba, 4 Ca and 5 Si. Through its 6 O, Ca3 shares faces with 2 Ca, edges with 2 Ca, and corners with 4 Ca (Ca–O–Ca 125 to 132°) and 6 Si. Through its 0 to 1 O and 3 to 4 N, each Si shares a face with 0 to 1 Ba, edges with 0 to 2 Ba and 0 to 2 Ca, and corners with 0 to 1 Ba, 0 to 3 Ca and 6 to 7 Si (Si–N–Si 111 to 135°).", "The formation energy is relative to bcc Ba, fcc Ca, diamond Si, O₂ molecules and N₂ molecules.", "No moments survive from a start with parallel spins.", "The band gap is indirect, from the zone-boundary point k = (0, 0.5, 0) to Γ. The least direct gap lies at Γ. Here k is in the reciprocal axes of the conventional cell."]}, "run_times": {"relaxation_and_ground_state": ["The learned potential PET-MAD, first guess at the structure, which DFT may not use (32 atoms): 25 s on 4 vCPUs (Intel Xeon).", "r²SCAN single point, 3 runs (32 atoms): from 17 s (24 k-points, spin-polarised) to 35 s (120 k-points) on 16 vCPUs (AMD EPYC), summing to 72 s.", "r²SCAN relaxation, 2 runs (32 atoms, 24 k-points): 18 s (7 steps) and 18 s (6 steps) on 16 vCPUs (AMD EPYC).", "r²SCAN single point with band energies, 2 runs (32 atoms, 24 k-points): 19 s (bands at 29 k-points) and 40 s (bands at 131 k-points) on 16 vCPUs (AMD EPYC).", "Together these used 46 vCPU-minutes."]}}